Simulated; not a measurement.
{"formula": "Mn3WO6", "space_group": "R3", "property": "lattice thermal conductivity", "of": {"temperature_K": 600}, "method": {"name": "the phonons' Boltzmann equation with three-phonon, four-phonon and isotope scattering but none by spins, and wave-like tunnelling between branches, on forces from r²SCAN+U", "program": "The DFT code, phono3py 4.13 and FourPhonon 1.3, with our own scripts for the force constants", "known_error": "In our tests near 300 K, some in PBEsol, crystals that were too anharmonic for this method or had imaginary modes came out at 0.3 to 4 times the measured value."}, "notes": ["The crystal is taken as perfectly ordered, and any mixing of its elements on one kind of site, as in a solid solution, would usually lower the conductivity, and greatly if their masses differ widely.", "The forces are those of the ferrimagnetic state that was calculated, at 0 K. Heat that the spins carry is left out, and so is their scattering of phonons. That scattering would lower the lattice's part, above all where the spins are disordered. In our test at 300 K, MnF₂, MnO and MnTe, and NiO and Fe₂O₃ with a U, came out at 0.7 to 1.4 times their measured conductivities, but Cr₂O₃ at 3.4 times.", "An element's sites are numbered in the order in which the structure lists them.", "Wavevectors q are in the reciprocal axes of the conventional cell.", "The values leave out spin–orbit coupling.", "The remaining notes are on the crystal's structure and ground state.", "In our tests on oxides of divalent Mn or Ni, the gap in r²SCAN with a U was mostly too narrow, by up to 1.8 eV.", "r²SCAN+U can choose the wrong magnetic order, or give one to a crystal that really has none."], "caution": "Some of these results are doubtful; see the notes after them.", "values": {"conductivity_W_per_m_K": null}, "structure": {"cell": {"a": 5.325, "c": 14.071}, "sites": [["Mn", "3a", 0, 0, 0], ["Mn", "3a", 0, 0, 0.2254], ["Mn", "3a", 0, 0, 0.505], ["W", "3a", 0, 0, 0.7167], ["O", "9b", 0.011, 0.3783, 0.4489], ["O", "9b", 0.0575, 0.6812, 0.2903]], "relaxed_in": "r²SCAN+U (U = 1.7 eV on Mn and 3 eV on W)", "starting_structure": "a calculated one from the Open Quantum Materials Database"}, "ground_state": {"method": "r²SCAN+U", "program": "dft", "energy_above_hull_meV_per_atom": 9, "magnetic_order": "ferrimagnetic"}, "notes_on_the_results": {"notes": ["The conductivity isn't settled, since at 600 K the calculated widths of its phonons are on average 8.4% of their frequencies, and we trust this perturbation theory only up to 8%. The fitted force constants give no imaginary phonon.", "The solution itself came to 2.04 W/(m K), as a mean over directions. That and the figures below may be far off, and count as no values. In our tests, crystals that were too anharmonic mostly came out at 0.4 to 0.9 times their measured conductivities, but CuI at 4 times. The force constants were fitted to the forces in 142 randomly displaced supercells, with Born charges found by perturbation theory with PBEsol+U, on the crystal as relaxed in that, with a U of 3.9 eV on Mn and 6.2 eV on W.", "By direction, the solution came to 2.12 W/(m K) in the plane of a and b, and 1.87 along c.", "The heat capacity is 3.37 MJ/(m³ K). In displacements as large as classical thermal motion's, the cubic forces are 23% of the harmonic ones. The strongest bonds set that figure, which says little of a loosely held atom. Over all the modes, most of which carry little heat, the phonons' widths are on average 8.4% of their frequencies. Four-phonon collisions make 16% of the scattering of those that carry the heat.", "Half of the heat is carried by phonons below 52 cm⁻¹, and nine tenths below 161, in a spectrum that reaches 772 and whose widest gap runs from 715 to 762. Half is carried by free paths of over 14 nm, in modes that hold 0.38% of the heat capacity. Half is carried by phonons that are faster than 2.8 km/s, and half by those that live longer than 4.4 ps. These medians follow whichever modes still carry the heat, so more scattering can raise them.", "By frequency, in steps of 50 cm⁻¹ from zero, the shares of the heat are 47, 36, 6, 3, 1 and 1%, with 5% above 300. By branch, counted from the lowest at each wavevector, the first 6 carry 20, 35, 29, 1, 2 and 1%, and the other 24 together 11%.", "These are the 8 modes with the largest shares of the heat on this mesh of 1,089 wavevectors, each with its number of equivalent wavevectors, its frequency, speed and lifetime, and their joint share: branch 3 at q = (1/11, 0, 0), ×6, 40 cm⁻¹, 6.0 km/s, 12 ps, 9.5%; branch 2 at q = (1/11, 0, 1/3), ×6, 32 cm⁻¹, 3.0 km/s, 22 ps, 4.7%; branch 3 at q = (0, 0, 1/3), ×2, 44 cm⁻¹, 5.4 km/s, 14 ps, 4.6%; branch 2 at q = (1/11, 0, 0), ×6, 20 cm⁻¹, 3.1 km/s, 19 ps, 4.1%; branch 1 at q = (1/11, 0, 0), ×6, 17 cm⁻¹, 2.8 km/s, 18 ps, 3.3%; branch 1 at q = (0, 1/11, 1/3), ×6, 30 cm⁻¹, 3.0 km/s, 15 ps, 3.3%; branch 3 at q = (1/11, 0, 1/3), ×6, 58 cm⁻¹, 5.4 km/s, 4.4 ps, 3.0%; branch 3 at q = (0, 1/11, 1/3), ×6, 56 cm⁻¹, 5.2 km/s, 4.0 ps, 2.5%. The modes nearest Γ also stand for the longer waves that the mesh misses, so their shares, and those of the lowest frequencies, depend on the mesh. The four-phonon rates are sampled at random, so the lifetime and share of a mode that is scattered mostly that way can be far off.", "It would be 13% higher without four-phonon scattering, the same with one isotope of each element, and the same by relaxation times, which treat every collision as resisting the flow. Tunnelling between modes gives 33% of it, or 0.67 W/(m K), which is left out of the shares of the heat above. Our own correction for the longest sound waves, which phono3py's mesh samples poorly, gives 11% of the conductivity. In grains of 100 nm, whose walls scatter every phonon, it is 1.76 W/(m K), or 86% as much. That includes 0.67 W/(m K) of tunnelling, which was calculated again with the walls' scattering added to the modes' widths. Of the heat in those grains, tunnelling aside, half is carried below 58 cm⁻¹ and nine tenths below 189, and the lowest three branches carry 79%. With tunnelling, the conductivity within such a grain is 1.85 W/(m K) along a, 1.85 along b and 1.57 along c. Tunnelling isn't calculated again for the mean values without four-phonon scattering and with one isotope of each element, but is held at 0.67 W/(m K).", "By the fitted force constants, the lowest optical mode at Γ is 111 cm⁻¹, moving the atoms mostly along c, with 81% of its kinetic energy on Mn (74% on Mn1) and 17% on W; and the lowest mode of the waves that double the cell, at q = (0, 1/2, 1), is 76 cm⁻¹, with 53% of its kinetic energy on W, 35% on Mn (19% on Mn1 and 10% on Mn3) and 13% on O. A mode can be low because its atoms are heavy, so these shares needn't show which atom is held most loosely.", "At 600 K its phonons are strongly damped. Heat then also shifts their frequencies, which is left out, and can change the value by a third or more.", "A separate calculation of its harmonic spectrum, by frozen waves, found no imaginary mode at its own wavevectors."]}, "run_times": {"this_property": ["Drawing of randomly displaced supercells: 2 s on 4 vCPUs (AMD EPYC).", "r²SCAN+U single point, 110 runs (spin-polarised): from 10 s (40 atoms, 2×2×2 k-mesh) to 50 s (50 atoms, 12 k-points) on 16 vCPUs, summing to 28 min.", "r²SCAN+U single point, 36 runs (30 atoms, spin-polarised): from 17 s (9 k-points) to 27 s (12 k-points) on 4 vCPUs (AMD EPYC), summing to 14 min.", "PBEsol+U single point, 2 runs (10 atoms, spin-polarised): 7 s (98 k-points) and 19 s (7×7×7 k-mesh) on 4 vCPUs (AMD EPYC).", "PBEsol+U relaxation (10 atoms, 98 k-points, spin-polarised, 6 steps): 17 s on 4 vCPUs (AMD EPYC).", "PBEsol+U single point with band energies (10 atoms, 7×7×7 k-mesh, bands at 92 k-points, spin-polarised): 12 s on 16 vCPUs (Intel Xeon).", "PBEsol+U single point with band energies, 2 runs (10 atoms, 7×7×7 k-mesh, spin-polarised): 25 s (bands at 52 k-points) and 28 s (bands at 60 k-points) on 4 vCPUs (AMD EPYC).", "PBEsol+U DFPT permittivity and Born charges with their ground state (10 atoms, 5×5×5 k-mesh, further k-points of its own for the field's response, spin-polarised): 18 s on 16 vCPUs (Intel Xeon).", "phono3py and FourPhonon, phonon Boltzmann transport with three-phonon scattering and randomly sampled four-phonon processes, after a fit of force constants to given forces (10 atoms, 1,089 three-phonon q-points): 5.1 min on 16 vCPUs (AMD EPYC).", "Together these used 10 vCPU-hours."]}}